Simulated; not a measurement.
{"formula": "Bi6NbO12", "space_group": "R-3", "property": "surface energy and work function", "of": {"face": "(2 1 -3 4)", "termination": "4 O, with Bi6NbO4 at 0.39 Å beneath it as cut"}, "method": {"name": "r²SCAN on a slab", "program": "dft", "known_error": "In our r²SCAN tests, work functions were 0.2 eV too low on average and up to 0.7 (37 faces of 16 crystals), and five elements' mean surface energies within 21% of measurement; compounds' are untested."}, "notes": ["The surface stress is rough: in our test on one face of a metal, it went from 0.8 to 1.9 N/m with the mesh and the thickness.", "The slab is bare and stoichiometric. A learned potential (PET-OMat) chose its cut and starting positions, from which r²SCAN relaxed it, with its middle held. A reconstruction may have been missed, and no other thickness was tried.", "The values leave out spin–orbit coupling."], "caution": "Some of these results are doubtful; see the notes after them.", "values": {"surface_energy_J_per_m2": 0.5, "work_function_eV": 5.27, "tensile_surface_stress_averaged_over_directions_N_per_m": -0.5, "outer_atoms_move_out_from_slab_middle_A": {"O": {"least": -0.66, "greatest": 0.38}}}, "structure": {"cell": {"a": 10.321, "c": 9.462}, "sites": [["Bi", "18f", 0.0465, 0.2418, 0.6627], ["Nb", "3a", 0, 0, 0], ["O", "18f", 0.0412, 0.1772, 0.8824], ["O", "18f", 0.039, 0.2021, 0.3845]], "relaxed_in": "r²SCAN", "starting_structure": "a calculated one from the Alexandria database", "slab": {"atoms": 114, "thickness_A": 11.6, "surface_cell": {"a": 6.74, "b": 22.39, "gamma": 95.9}}}, "ground_state": {"method": "r²SCAN", "program": "dft", "energy_above_hull_meV_per_atom": 47, "magnetic_order": "none"}, "notes_on_the_results": {"notes": ["Relaxing forms new Bi–O bonds of 2.02 Å in place of severed ones.", "It moves O atoms by up to 1.6 Å, so the values are of a face that has rearranged, and may no longer end as it was cut.", "Relaxed in a learned potential, the crystal itself gains a little by distorting, which may have lowered this surface energy by up to 0.03 J/m².", "The cut breaks 12.0 Bi–O (2.18 to 2.66 Å) and 1.3 Nb–O (2.00 Å) bonds per nm², besides 2.7 Bi–O (2.79 to 2.82 Å) contacts, for the two new faces together.", "The remaining notes are on the crystal's structure and ground state.", "The ground state's Fermi level lies about 0.2 eV below a gap of about 3.1 eV, with 1 hole between them for every 19 atoms."]}, "run_times": {"this_property": ["The learned potential PET-OMat, first guess at the structure, which DFT may not use (19 atoms): 11 s on 4 vCPUs (AMD EPYC).", "The learned potential PET-OMat, screening and relaxations of candidate slabs, 5 runs: from 16 s (at most 112 atoms) to 6.5 min (at most 112 atoms, 12 faces) on 16 vCPUs, summing to 13 min.", "r²SCAN relaxation in a fixed cell, 3 runs (cell with vacuum): from 54 s (76 atoms, 16 k-points, 8 steps) to 10 min (114 atoms, 12 k-points, 14 steps) on 16 vCPUs (AMD EPYC), summing to 12 min.", "r²SCAN single point, 6 runs: from 39 s (76 atoms, 36 k-points, cell with vacuum) to 3.5 min (114 atoms, 27 k-points, cell with vacuum) on 16 vCPUs (AMD EPYC), summing to 8.4 min.", "Together these used 8.9 vCPU-hours.", "These runs were for 3 cuts of its faces together."]}}